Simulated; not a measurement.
{"subject": "A step of wet etching: the Si–N bond of Si(NHSiH₃)₂(OH)–NHSiH₃, attacked in water by water, helped by H₂SO₄, with 3 further water molecules", "context": "The cluster is a free molecule that stands for one site of silicon nitride, with no lattice to hold it. The etchant is met in hot sulfuric acid. Clusters and etchants are crossed systematically, so this needn't be a workable etch, and one step's rate isn't a film's etch rate.", "cluster_smiles": "O[Si:1](N[SiH3])(N[SiH3])[NH:2][SiH3]", "etchant_smiles": "[OH2:3].OS(O)(=O)=O", "numbered_atoms": "1 is the centre, 2 leaves it, and 3 or an atom like it attacks. Protons on N, O, S and halogens are free to move, so the names are of the starting forms.", "total_charge": 0, "method": {"search": "A learned potential (OrbMol-v2), with a correction for the solvent that we fitted to DFT, searched at random for the complexes, intermediates and saddles, with protons passing directly or by way of the other molecules. It kept only paths on which the named etchant breaks the named bond, though a water may bind the centre too, and which leave the cluster's other bonds whole. So an attack by another of the molecules, on another bond or on a capping group may be faster. Most of that search ran on a quicker network that we taught to copy the potential, which then refined the lowest. All structures are closed shells, so no path by way of radicals, or of the solid's own electrons and holes, was searched.", "structures_and_vibrations": "B3LYP-D4 in PySCF, in a C-PCM continuum of water with SMD's radii (but at least 2 Å for metals), then converged the lowest candidates, followed each saddle downhill to both its ends by relaxations in short steps, and gave the vibrations, by differences of its forces. Its basis is def2-SVP on H to F, and def2-TZVP on heavier atoms without the main groups' f functions, with diffuse functions on N, chalcogens and halogens. Every structure, vibration and energy here is from DFT or beyond. ", "energies": "Final energies are single points by PySCF, in the def2-TZVPD basis with density fitting, in SMD's continuum of water at 25 °C, with SMD18's radii for Br and I and at least 2 Å for each metal. Elements past Kr have def2's scalar-relativistic core potentials, and there is no other relativity, no spin–orbit coupling and no counterpoise correction. The second continuum is C-PCM, with 1.2 times the van der Waals radii (1.32 Å for H, and at least 2.4 Å for metals) and no surface tensions. The values in a vacuum are on the same structures. There most ions with two or more negative charges don't bind their last electrons, which only the basis holds in. CCSD(T) is a composite estimate of its basis limit in a vacuum, with ωB97M-V's solvation energy added: Hartree–Fock in quadruple zeta, MP2's correlation extrapolated from triple and quadruple zeta (both by PySCF), and Psi4's DLPNO-CCSD(T) less its local MP2 in triple zeta, with its normal cut-offs, but for a tight one on pairs and looser ones on triples. The bases are jun-cc-pV(n+d)Z for H, B to F and Al to Cl, cc-pwCVnZ for the d block, and aug-cc-pwCVnZ less its highest diffuse shell for the heavier p block, with core potentials from Cu on. The d block's outer cores and the heavier p block's d shells are correlated, and other cores are frozen. On 14 small reactions of ours, the local approximation was 0.014 eV (0.6% of their mean size) from canonical CCSD(T) on average, and at most 0.04 eV (3%), and bound every complex a little too weakly.", "charges_and_bond_orders": "Charges, Wiberg's bond orders (both in intrinsic atomic orbitals) and frontier levels are ωB97M-V's in SMD. Atoms are numbered by their lines in that point's own structure, and angles are in degrees.", "free_energies": "A free energy adds to each method's energy the zero-point and thermal terms of a rigid rotor and harmonic oscillator, with Grimme's free-rotor entropy for soft modes, at 1 mol/L. Each state is the lowest arrangement that was found for it, with no symmetry number or entropy of conformers, so values are for one bond. Changes of conformer and of hydrogen bonds, the moves of protons away from an intermediate's centre or within the reactants' and products' complexes, and a metal's uptake of water are all taken to be fast.", "barriers_and_rates": "The barrier is the largest rise in free energy along the path, from the separate reactants, their complex, or any intermediate that is reached before that rise's top. B3LYP-D4, with estimated thermal terms, judges which minima off the path are so reached. But where such a minimum seemed deep enough to raise the barrier, and its way in lay within about 30 kJ/mol of that top, ωB97M-V at 25 °C settles it for all methods. Every method's barrier is along the path that is lowest by ωB97M-V, which needn't be its own lowest. Rates are Eyring's, with no tunnelling or recrossing. The continuum is that of pure water at 25 °C at every temperature, which is a rough stand-in for a hot or concentrated bath, and its own entropy is counted in the energy. Bringing molecules together costs a gas's entropy here, so a barrier from the separate reactants probably grows too fast with temperature, by roughly 15 kJ/mol in 100 K, and these rates give no reliable activation energy."}, "known_errors": "These calculations missed their check against measurements, in every method. On 31 measured rates of molecules in water, ωB97M-V's barriers are 13 kJ/mol (17%) off on average, which is over a hundredfold in rate. It orders 49 of 53 clearly different pairs of molecules' rates rightly, but its differences are about as far off as the measured ones are large. Against 19 etch rates of Si, Ge and their compounds, each taken as one site's barrier, it's 27 kJ/mol (30%) off, and orders only 16 of 21 clear pairs rightly, so it doesn't predict selectivities. Its 22 activation energies are 30 kJ/mol (51%) too low on average. No molecule tested an oxidation, fluoride's attack on Si, or any bond of Si or Ge but Si–O, and nothing tested HfO₂, ZrO₂, a low-k film or any III–V compound but AlN. For Si–N bonds, ωB97M-V's barriers are 38 kJ/mol (40%) too low on average against six etch rates of silicon nitride, and they wrongly make it faster than silica in dilute HF. Water's own path also runs in such a bath, so a barrier above water's doesn't mean that this etchant slows the step. In our own tests, three new searches in place of the one, with an earlier and less thorough way of following them up, moved 102 barriers by 4 kJ/mol (6%) on average, 13 of them by over 10, and by at most 26. Converging and vibrating the structures again in a triple-zeta basis on every atom moved 21 smaller cases' barriers by 1.2 kJ/mol (1.4%) on average, and by at most 4. The forces leave out the grid's response. Adding it, on a finer grid, moved 34 structures' free energies by 0.3 kJ/mol on average (0.4% of a typical barrier), and by at most 3.", "separate_reactants": {"about": "The zero of every level is the cluster alone at 1 mol/L, and the etchant together with its waters at 1 mol/L, each in the continuum. That leaves out the coming together of HSO₄⁻ and H₃O⁺ from a dilute bath, whose free energy is +13 kJ/mol by ωB97M-V at 1 mol/L, from three waters round each.", "cluster": {"centre": "Si2", "centre's_charge": 1.81, "centre's_neighbours": [{"atoms": "Si2–N7", "group": "NH(Si), which leaves", "length_ang": 1.717, "bond_order": 0.75, "charge": -1.2, "hydrogen_bonds_accepted": 0}, {"atoms": "Si2–O1", "group": "OH", "length_ang": 1.654, "bond_order": 0.74, "charge": -0.91, "hydrogen_bonds_accepted": 0, "angle_from_the_leaving_atom": 113}, {"atoms": "Si2–N3", "group": "NH(Si)", "length_ang": 1.715, "bond_order": 0.76, "charge": -1.2, "hydrogen_bonds_accepted": 0, "angle_from_the_leaving_atom": 108}, {"atoms": "Si2–N5", "group": "NH(Si)", "length_ang": 1.712, "bond_order": 0.77, "charge": -1.2, "hydrogen_bonds_accepted": 0, "angle_from_the_leaving_atom": 109}], "highest_filled_eV": -9.811, "lowest_empty_eV": 0.802}, "etchant_with_its_waters": {"molecules": "HSO₄⁻ + H₃O⁺ + 3 H₂O", "highest_filled_eV": -10.392}}, "mechanism": "associative: the centre takes a new group, and the bond breaks afterwards", "lowest_path_found": [{"point": "the reactants' complex", "molecules": "Si₄H₁₄N₃O⁺ + HSO₄⁻ + 4 H₂O", "free_energy_at_25_C_kJ_per_mol": {"ωB97M-V": 10.2, "PBE0-D3(BJ)": 5.8, "r²SCAN-D4": 7.7, "LC-ωPBE-D3(BJ)": 8.2, "ωB97M-V in C-PCM": 1.9}, "energy_without_thermal_terms_by_ωB97M-V_kJ_per_mol": -50.0, "centre": "Si2", "centre's_charge": 1.8, "centre's_neighbours": [{"atoms": "Si2–N7", "group": "NH₂(Si), which leaves", "length_ang": 1.833, "bond_order": 0.55, "charge": -0.97, "hydrogen_bonds_accepted": 0}, {"atoms": "Si2–O1", "group": "OH", "length_ang": 1.632, "bond_order": 0.78, "charge": -0.88, "hydrogen_bonds_accepted": 1, "angle_from_the_leaving_atom": 105}, {"atoms": "Si2–N3", "group": "NH(Si)", "length_ang": 1.693, "bond_order": 0.83, "charge": -1.19, "hydrogen_bonds_accepted": 0, "angle_from_the_leaving_atom": 104}, {"atoms": "Si2–N5", "group": "NH(Si)", "length_ang": 1.688, "bond_order": 0.84, "charge": -1.19, "hydrogen_bonds_accepted": 0, "angle_from_the_leaving_atom": 109}]}, {"point": "saddle 1", "what": "Between the two ends of its descents, Si2–O15 forms.", "unstable_mode_per_cm": "48i", "that_mode_mostly_changes": ["Si2–O15"], "free_energy_at_25_C_kJ_per_mol": {"ωB97M-V": 31.3, "PBE0-D3(BJ)": 38.1, "r²SCAN-D4": 37.1, "LC-ωPBE-D3(BJ)": 31.5, "ωB97M-V in C-PCM": 24.9}, "energy_without_thermal_terms_by_ωB97M-V_kJ_per_mol": -30.9, "centre": "Si2", "centre's_charge": 1.78, "centre's_neighbours": [{"atoms": "Si2–N7", "group": "NH₂(Si), which leaves", "length_ang": 1.873, "bond_order": 0.53, "charge": -0.95, "hydrogen_bonds_accepted": 0}, {"atoms": "Si2–O1", "group": "OH", "length_ang": 1.64, "bond_order": 0.76, "charge": -0.86, "hydrogen_bonds_accepted": 1, "angle_from_the_leaving_atom": 96}, {"atoms": "Si2–N3", "group": "NH(Si)", "length_ang": 1.702, "bond_order": 0.79, "charge": -1.19, "hydrogen_bonds_accepted": 0, "angle_from_the_leaving_atom": 102}, {"atoms": "Si2–N5", "group": "NH(Si)", "length_ang": 1.696, "bond_order": 0.84, "charge": -1.17, "hydrogen_bonds_accepted": 0, "angle_from_the_leaving_atom": 100}, {"atoms": "Si2–O15", "group": "OH₂", "length_ang": 2.598, "bond_order": 0.11, "charge": -0.76, "hydrogen_bonds_accepted": 0, "angle_from_the_leaving_atom": 176}], "other_imaginary_modes_counted_as_real_per_cm": ["18i"]}, {"point": "intermediate 1", "what": "an adduct", "molecules": "Si₄H₁₆N₃O₂⁺ + HSO₄⁻ + 3 H₂O", "free_energy_at_25_C_kJ_per_mol": {"ωB97M-V": 20.1, "PBE0-D3(BJ)": 23.4, "r²SCAN-D4": 21.8, "LC-ωPBE-D3(BJ)": 14.9, "ωB97M-V in C-PCM": 22.0}, "energy_without_thermal_terms_by_ωB97M-V_kJ_per_mol": -53.9, "centre": "Si2", "centre's_charge": 1.75, "centre's_neighbours": [{"atoms": "Si2–N7", "group": "NH₂(Si), which leaves", "length_ang": 1.971, "bond_order": 0.45, "charge": -0.94, "hydrogen_bonds_accepted": 0}, {"atoms": "Si2–O1", "group": "OH", "length_ang": 1.68, "bond_order": 0.69, "charge": -0.84, "hydrogen_bonds_accepted": 1, "angle_from_the_leaving_atom": 87}, {"atoms": "Si2–N3", "group": "NH(Si)", "length_ang": 1.731, "bond_order": 0.75, "charge": -1.19, "hydrogen_bonds_accepted": 0, "angle_from_the_leaving_atom": 93}, {"atoms": "Si2–N5", "group": "NH(Si)", "length_ang": 1.735, "bond_order": 0.77, "charge": -1.17, "hydrogen_bonds_accepted": 1, "angle_from_the_leaving_atom": 91}, {"atoms": "Si2–O15", "group": "OH₂", "length_ang": 1.878, "bond_order": 0.42, "charge": -0.71, "hydrogen_bonds_accepted": 0, "angle_from_the_leaving_atom": 175}]}, {"point": "saddle 2", "what": "Between the two ends of its descents, H33 moves from O10 to N5.", "unstable_mode_per_cm": "900i", "that_mode_mostly_changes": ["N5–H33", "O10–H33"], "free_energy_at_25_C_kJ_per_mol": {"ωB97M-V": 32.0, "PBE0-D3(BJ)": 31.7, "r²SCAN-D4": 26.4, "LC-ωPBE-D3(BJ)": 25.5, "ωB97M-V in C-PCM": 26.6}, "energy_without_thermal_terms_by_ωB97M-V_kJ_per_mol": -34.6, "centre": "Si2", "centre's_charge": 1.75, "centre's_neighbours": [{"atoms": "Si2–N7", "group": "NH₂(Si), which leaves", "length_ang": 1.99, "bond_order": 0.44, "charge": -0.93, "hydrogen_bonds_accepted": 0}, {"atoms": "Si2–O1", "group": "OH", "length_ang": 1.654, "bond_order": 0.74, "charge": -0.9, "hydrogen_bonds_accepted": 0, "angle_from_the_leaving_atom": 86}, {"atoms": "Si2–N3", "group": "NH(Si)", "length_ang": 1.716, "bond_order": 0.82, "charge": -1.17, "hydrogen_bonds_accepted": 0, "angle_from_the_leaving_atom": 91}, {"atoms": "Si2–N5", "group": "NH(Si)", "length_ang": 1.787, "bond_order": 0.65, "charge": -1.09, "hydrogen_bonds_accepted": 1, "angle_from_the_leaving_atom": 93}, {"atoms": "Si2–O16", "group": "OH₂", "length_ang": 1.885, "bond_order": 0.42, "charge": -0.71, "hydrogen_bonds_accepted": 0, "angle_from_the_leaving_atom": 178}], "other_changing_bonds": [{"atoms": "N5–H33", "length_ang": 1.353, "bond_order": 0.36}, {"atoms": "O10–H33", "length_ang": 1.174, "bond_order": 0.47}]}, {"point": "intermediate 2", "what": "an adduct", "molecules": "Si₄H₁₇N₃O₂²⁺ + SO₄²⁻ + 3 H₂O", "free_energy_at_25_C_kJ_per_mol": {"ωB97M-V": 25.2, "PBE0-D3(BJ)": 26.3, "r²SCAN-D4": 23.7, "LC-ωPBE-D3(BJ)": 17.8, "ωB97M-V in C-PCM": 24.5}, "energy_without_thermal_terms_by_ωB97M-V_kJ_per_mol": -52.1, "centre": "Si2", "centre's_charge": 1.76, "centre's_neighbours": [{"atoms": "Si2–N7", "group": "NH₂(Si), which leaves", "length_ang": 1.986, "bond_order": 0.45, "charge": -0.93, "hydrogen_bonds_accepted": 0}, {"atoms": "Si2–O1", "group": "OH", "length_ang": 1.646, "bond_order": 0.77, "charge": -0.9, "hydrogen_bonds_accepted": 0, "angle_from_the_leaving_atom": 86}, {"atoms": "Si2–N3", "group": "NH(Si)", "length_ang": 1.71, "bond_order": 0.84, "charge": -1.16, "hydrogen_bonds_accepted": 0, "angle_from_the_leaving_atom": 91}, {"atoms": "Si2–N5", "group": "NH₂(Si)", "length_ang": 1.845, "bond_order": 0.56, "charge": -0.97, "hydrogen_bonds_accepted": 0, "angle_from_the_leaving_atom": 91}, {"atoms": "Si2–O16", "group": "OH₂", "length_ang": 1.843, "bond_order": 0.46, "charge": -0.73, "hydrogen_bonds_accepted": 0, "angle_from_the_leaving_atom": 179}]}, {"point": "saddle 3", "what": "Between the two ends of its descents, H32 moves from O9 to O16 and H37 moves from O16 to O14.", "unstable_mode_per_cm": "438i", "that_mode_mostly_changes": ["O9–H32", "O16–H32"], "free_energy_at_25_C_kJ_per_mol": {"ωB97M-V": 31.3, "PBE0-D3(BJ)": 32.7, "r²SCAN-D4": 25.2, "LC-ωPBE-D3(BJ)": 25.6, "ωB97M-V in C-PCM": 33.5}, "energy_without_thermal_terms_by_ωB97M-V_kJ_per_mol": -46.4, "centre": "Si2", "centre's_charge": 1.76, "centre's_neighbours": [{"atoms": "Si2–N7", "group": "NH₂(Si), which leaves", "length_ang": 1.872, "bond_order": 0.53, "charge": -0.94, "hydrogen_bonds_accepted": 0}, {"atoms": "Si2–O1", "group": "OH", "length_ang": 1.646, "bond_order": 0.77, "charge": -0.9, "hydrogen_bonds_accepted": 0, "angle_from_the_leaving_atom": 116}, {"atoms": "Si2–N3", "group": "NH(Si)", "length_ang": 1.712, "bond_order": 0.81, "charge": -1.16, "hydrogen_bonds_accepted": 0, "angle_from_the_leaving_atom": 114}, {"atoms": "Si2–N5", "group": "NH₂(Si)", "length_ang": 2.005, "bond_order": 0.43, "charge": -0.94, "hydrogen_bonds_accepted": 0, "angle_from_the_leaving_atom": 88}, {"atoms": "Si2–O9", "group": "OH", "length_ang": 1.776, "bond_order": 0.53, "charge": -0.8, "hydrogen_bonds_accepted": 1, "angle_from_the_leaving_atom": 89}], "other_changing_bonds": [{"atoms": "O9–H32", "length_ang": 1.261, "bond_order": 0.37}, {"atoms": "O14–H37", "length_ang": 1.513, "bond_order": 0.2}, {"atoms": "O16–H32", "length_ang": 1.156, "bond_order": 0.47}, {"atoms": "O16–H37", "length_ang": 1.034, "bond_order": 0.63}]}, {"point": "intermediate 3", "what": "an adduct", "molecules": "Si₄H₁₆N₃O₂⁺ + HSO₄⁻ + 3 H₂O", "free_energy_at_25_C_kJ_per_mol": {"ωB97M-V": -6.1, "PBE0-D3(BJ)": -3.0, "r²SCAN-D4": -7.1, "LC-ωPBE-D3(BJ)": -8.5, "ωB97M-V in C-PCM": -13.0}, "energy_without_thermal_terms_by_ωB97M-V_kJ_per_mol": -85.1, "centre": "Si2", "centre's_charge": 1.79, "centre's_neighbours": [{"atoms": "Si2–N7", "group": "NH₂(Si), which leaves", "length_ang": 2.006, "bond_order": 0.41, "charge": -0.93, "hydrogen_bonds_accepted": 0}, {"atoms": "Si2–O1", "group": "OH", "length_ang": 1.645, "bond_order": 0.77, "charge": -0.92, "hydrogen_bonds_accepted": 0, "angle_from_the_leaving_atom": 88}, {"atoms": "Si2–N3", "group": "NH(Si)", "length_ang": 1.732, "bond_order": 0.71, "charge": -1.2, "hydrogen_bonds_accepted": 0, "angle_from_the_leaving_atom": 92}, {"atoms": "Si2–N5", "group": "NH₂(Si)", "length_ang": 2.028, "bond_order": 0.41, "charge": -0.93, "hydrogen_bonds_accepted": 0, "angle_from_the_leaving_atom": 176}, {"atoms": "Si2–O17", "group": "OH", "length_ang": 1.651, "bond_order": 0.75, "charge": -0.88, "hydrogen_bonds_accepted": 1, "angle_from_the_leaving_atom": 86}]}, {"point": "saddle 4", "what": "Between the two ends of its descents, Si2–N7 breaks.", "unstable_mode_per_cm": "125i", "that_mode_mostly_changes": ["Si2–N7"], "free_energy_at_25_C_kJ_per_mol": {"ωB97M-V": 11.6, "PBE0-D3(BJ)": 10.6, "r²SCAN-D4": 4.8, "LC-ωPBE-D3(BJ)": 10.1, "ωB97M-V in C-PCM": 11.7}, "energy_without_thermal_terms_by_ωB97M-V_kJ_per_mol": -63.2, "centre": "Si2", "centre's_charge": 1.82, "centre's_neighbours": [{"atoms": "Si2–N7", "group": "NH₂(Si), which leaves", "length_ang": 2.556, "bond_order": 0.16, "charge": -0.98, "hydrogen_bonds_accepted": 0}, {"atoms": "Si2–O1", "group": "OH", "length_ang": 1.625, "bond_order": 0.8, "charge": -0.91, "hydrogen_bonds_accepted": 0, "angle_from_the_leaving_atom": 81}, {"atoms": "Si2–N3", "group": "NH(Si)", "length_ang": 1.702, "bond_order": 0.8, "charge": -1.18, "hydrogen_bonds_accepted": 0, "angle_from_the_leaving_atom": 85}, {"atoms": "Si2–N5", "group": "NH₂(Si)", "length_ang": 1.897, "bond_order": 0.51, "charge": -0.95, "hydrogen_bonds_accepted": 0, "angle_from_the_leaving_atom": 175}, {"atoms": "Si2–O17", "group": "OH", "length_ang": 1.638, "bond_order": 0.77, "charge": -0.87, "hydrogen_bonds_accepted": 1, "angle_from_the_leaving_atom": 79}]}, {"point": "the products' complex", "molecules": "Si₃H₁₁N₂O₂⁺ + SO₄²⁻ + SiH₆N⁺ + 3 H₂O", "free_energy_at_25_C_kJ_per_mol": {"ωB97M-V": -38.6, "PBE0-D3(BJ)": -44.5, "r²SCAN-D4": -45.5, "LC-ωPBE-D3(BJ)": -39.8, "ωB97M-V in C-PCM": -46.2}, "energy_without_thermal_terms_by_ωB97M-V_kJ_per_mol": -106.8, "centre": "Si2", "centre's_charge": 1.87, "centre's_neighbours": [{"atoms": "Si2–N7", "group": "NH₃(Si), which leaves", "length_ang": 4.93, "bond_order": 0, "charge": -0.8, "hydrogen_bonds_accepted": 0}, {"atoms": "Si2–O1", "group": "OH", "length_ang": 1.617, "bond_order": 0.81, "charge": -0.92, "hydrogen_bonds_accepted": 0}, {"atoms": "Si2–N3", "group": "NH(Si)", "length_ang": 1.694, "bond_order": 0.81, "charge": -1.2, "hydrogen_bonds_accepted": 0}, {"atoms": "Si2–N5", "group": "NH₂(Si)", "length_ang": 1.83, "bond_order": 0.55, "charge": -0.99, "hydrogen_bonds_accepted": 0}, {"atoms": "Si2–O17", "group": "OH", "length_ang": 1.615, "bond_order": 0.83, "charge": -0.92, "hydrogen_bonds_accepted": 0}]}], "barrier": {"at_25_C_kJ_per_mol": {"ωB97M-V": 32.0, "PBE0-D3(BJ)": 38.1, "r²SCAN-D4": 37.1, "LC-ωPBE-D3(BJ)": 31.5, "ωB97M-V in C-PCM": 33.5}, "range_over_the_methods_kJ_per_mol": 6.6, "that_range_as_percent_of_ωB97M-V's_barrier": 21, "by_ωB97M-V_it_runs": "from the separate reactants to saddle 2", "its_parts_by_ωB97M-V_kJ_per_mol": {"energy_in_a_vacuum": -54.1, "the_continuum": 19.5, "zero_point_energy": 7.4, "thermal_enthalpy": -1.5, "minus_T_times_entropy": 60.6}, "the_same_rise_by_the_structures'_B3LYP-D4_kJ_per_mol": 38.3}, "rates": [{"celsius": 25, "barrier_by_ωB97M-V_kJ_per_mol": 32.0, "log10_of_the_rate_per_second_with_1_mol_per_L_of_etchant_with_its_parts_together": {"ωB97M-V": 7.2, "PBE0-D3(BJ)": 6.1, "r²SCAN-D4": 6.3, "LC-ωPBE-D3(BJ)": 7.3, "ωB97M-V in C-PCM": 6.9}}, {"celsius": 80, "barrier_by_ωB97M-V_kJ_per_mol": 43.7, "log10_of_the_rate_per_second_with_1_mol_per_L_of_etchant_with_its_parts_together": {"ωB97M-V": 6.4, "PBE0-D3(BJ)": 5.8, "r²SCAN-D4": 5.9, "LC-ωPBE-D3(BJ)": 6.8, "ωB97M-V in C-PCM": 6.1}}, {"celsius": 160, "barrier_by_ωB97M-V_kJ_per_mol": 61.7, "log10_of_the_rate_per_second_with_1_mol_per_L_of_etchant_with_its_parts_together": {"ωB97M-V": 5.5, "PBE0-D3(BJ)": 5.3, "r²SCAN-D4": 5.6, "LC-ωPBE-D3(BJ)": 6.2, "ωB97M-V in C-PCM": 5.2}}], "another_path": {"mechanism": "associative: the centre takes a new group, and the bond breaks afterwards", "points": ["the reactants' complex", "saddle 1", "intermediate 1", {"point": "saddle 5", "what": "Between the two ends of its descents, H38 moves from O16 to O9.", "unstable_mode_per_cm": "658i", "that_mode_mostly_changes": ["O16–H38", "O9–H38"], "free_energy_at_25_C_kJ_per_mol": {"ωB97M-V": 29.2, "PBE0-D3(BJ)": 27.6, "r²SCAN-D4": 21.4, "LC-ωPBE-D3(BJ)": 24.9, "ωB97M-V in C-PCM": 23.3}, "energy_without_thermal_terms_by_ωB97M-V_kJ_per_mol": -45.4, "note": "By ωB97M-V, with the thermal terms, it lies under a neighbouring minimum, and so is no barrier from that side.", "centre": "Si2", "centre's_charge": 1.74, "centre's_neighbours": [{"atoms": "Si2–N7", "group": "NH₂(Si), which leaves", "length_ang": 2.042, "bond_order": 0.4, "charge": -0.93, "hydrogen_bonds_accepted": 0}, {"atoms": "Si2–O1", "group": "OH", "length_ang": 1.678, "bond_order": 0.69, "charge": -0.87, "hydrogen_bonds_accepted": 1, "angle_from_the_leaving_atom": 84}, {"atoms": "Si2–N3", "group": "NH(Si)", "length_ang": 1.722, "bond_order": 0.81, "charge": -1.17, "hydrogen_bonds_accepted": 0, "angle_from_the_leaving_atom": 90}, {"atoms": "Si2–N5", "group": "NH(Si)", "length_ang": 1.766, "bond_order": 0.7, "charge": -1.14, "hydrogen_bonds_accepted": 1, "angle_from_the_leaving_atom": 91}, {"atoms": "Si2–O16", "group": "OH₂", "length_ang": 1.814, "bond_order": 0.49, "charge": -0.77, "hydrogen_bonds_accepted": 0, "angle_from_the_leaving_atom": 176}], "other_changing_bonds": [{"atoms": "O9–H38", "length_ang": 1.215, "bond_order": 0.42}, {"atoms": "O16–H38", "length_ang": 1.211, "bond_order": 0.42}]}, {"point": "intermediate 4", "what": "an adduct", "molecules": "Si₄H₁₅N₃O₂ + HSO₄⁻ + H₃O⁺ + 2 H₂O", "free_energy_at_25_C_kJ_per_mol": {"ωB97M-V": 32.3, "PBE0-D3(BJ)": 31.3, "r²SCAN-D4": 25.2, "LC-ωPBE-D3(BJ)": 29.6, "ωB97M-V in C-PCM": 29.4}, "energy_without_thermal_terms_by_ωB97M-V_kJ_per_mol": -50.1, "centre": "Si2", "centre's_charge": 1.74, "centre's_neighbours": [{"atoms": "Si2–N7", "group": "NH₂(Si), which leaves", "length_ang": 2.106, "bond_order": 0.36, "charge": -0.94, "hydrogen_bonds_accepted": 0}, {"atoms": "Si2–O1", "group": "OH", "length_ang": 1.684, "bond_order": 0.68, "charge": -0.87, "hydrogen_bonds_accepted": 1, "angle_from_the_leaving_atom": 82}, {"atoms": "Si2–N3", "group": "NH(Si)", "length_ang": 1.724, "bond_order": 0.8, "charge": -1.16, "hydrogen_bonds_accepted": 0, "angle_from_the_leaving_atom": 88}, {"atoms": "Si2–N5", "group": "NH(Si)", "length_ang": 1.771, "bond_order": 0.69, "charge": -1.14, "hydrogen_bonds_accepted": 1, "angle_from_the_leaving_atom": 89}, {"atoms": "Si2–O16", "group": "OH", "length_ang": 1.756, "bond_order": 0.56, "charge": -0.85, "hydrogen_bonds_accepted": 1, "angle_from_the_leaving_atom": 177}]}, {"point": "saddle 6", "what": "Between the two ends of its descents, Si2–N7 breaks.", "unstable_mode_per_cm": "132i", "that_mode_mostly_changes": ["Si2–N7"], "free_energy_at_25_C_kJ_per_mol": {"ωB97M-V": 32.1, "PBE0-D3(BJ)": 32.8, "r²SCAN-D4": 26.1, "LC-ωPBE-D3(BJ)": 32.8, "ωB97M-V in C-PCM": 28.5}, "energy_without_thermal_terms_by_ωB97M-V_kJ_per_mol": -44.9, "note": "By ωB97M-V, with the thermal terms, it lies under a neighbouring minimum, and so is no barrier from that side.", "centre": "Si2", "centre's_charge": 1.76, "centre's_neighbours": [{"atoms": "Si2–N7", "group": "NH₂(Si), which leaves", "length_ang": 2.439, "bond_order": 0.21, "charge": -0.98, "hydrogen_bonds_accepted": 0}, {"atoms": "Si2–O1", "group": "OH", "length_ang": 1.665, "bond_order": 0.7, "charge": -0.87, "hydrogen_bonds_accepted": 1, "angle_from_the_leaving_atom": 79}, {"atoms": "Si2–N3", "group": "NH(Si)", "length_ang": 1.71, "bond_order": 0.81, "charge": -1.17, "hydrogen_bonds_accepted": 0, "angle_from_the_leaving_atom": 83}, {"atoms": "Si2–N5", "group": "NH(Si)", "length_ang": 1.755, "bond_order": 0.72, "charge": -1.14, "hydrogen_bonds_accepted": 1, "angle_from_the_leaving_atom": 84}, {"atoms": "Si2–O16", "group": "OH", "length_ang": 1.714, "bond_order": 0.62, "charge": -0.86, "hydrogen_bonds_accepted": 1, "angle_from_the_leaving_atom": 177}]}, "the products' complex"], "barrier_at_25_C_kJ_per_mol": {"ωB97M-V": 32.3, "PBE0-D3(BJ)": 38.1, "r²SCAN-D4": 37.1, "LC-ωPBE-D3(BJ)": 32.8, "ωB97M-V in C-PCM": 29.4}}, "ways_into_side_wells": [{"from": "the reactants' complex", "to": "an adduct", "point": "saddle 7", "what": "Between the two ends of its descents, Si2–O10 forms.", "unstable_mode_per_cm": "76i", "that_mode_mostly_changes": ["Si2–O10"], "free_energy_at_25_C_kJ_per_mol": {"ωB97M-V": 42.7, "PBE0-D3(BJ)": 42.0, "r²SCAN-D4": 40.7, "LC-ωPBE-D3(BJ)": 40.3, "ωB97M-V in C-PCM": 37.3}, "energy_without_thermal_terms_by_ωB97M-V_kJ_per_mol": -38.5, "centre": "Si2", "centre's_charge": 1.75, "centre's_neighbours": [{"atoms": "Si2–N7", "group": "NH₂(Si), which leaves", "length_ang": 1.858, "bond_order": 0.54, "charge": -0.94, "hydrogen_bonds_accepted": 0}, {"atoms": "Si2–O1", "group": "OH", "length_ang": 1.647, "bond_order": 0.77, "charge": -0.86, "hydrogen_bonds_accepted": 1, "angle_from_the_leaving_atom": 112}, {"atoms": "Si2–N3", "group": "NH(Si)", "length_ang": 1.705, "bond_order": 0.83, "charge": -1.16, "hydrogen_bonds_accepted": 0, "angle_from_the_leaving_atom": 114}, {"atoms": "Si2–N5", "group": "NH(Si)", "length_ang": 1.76, "bond_order": 0.7, "charge": -1.18, "hydrogen_bonds_accepted": 1, "angle_from_the_leaving_atom": 98}, {"atoms": "Si2–O10", "group": "O(S)", "length_ang": 2.243, "bond_order": 0.22, "charge": -0.97, "hydrogen_bonds_accepted": 0, "angle_from_the_leaving_atom": 79}]}, {"from": "an adduct", "to": "an adduct", "point": "saddle 8", "what": "Between the two ends of its descents, H37 moves from O16 to N3.", "unstable_mode_per_cm": "982i", "that_mode_mostly_changes": ["N3–H37", "O16–H37"], "free_energy_at_25_C_kJ_per_mol": {"ωB97M-V": 17.0, "PBE0-D3(BJ)": 14.5, "r²SCAN-D4": 11.2, "LC-ωPBE-D3(BJ)": 9.9, "ωB97M-V in C-PCM": 14.4}, "energy_without_thermal_terms_by_ωB97M-V_kJ_per_mol": -59.3, "centre": "Si2", "centre's_charge": 1.75, "centre's_neighbours": [{"atoms": "Si2–N7", "group": "NH₂(Si), which leaves", "length_ang": 1.999, "bond_order": 0.43, "charge": -0.93, "hydrogen_bonds_accepted": 0}, {"atoms": "Si2–O1", "group": "OH", "length_ang": 1.665, "bond_order": 0.72, "charge": -0.87, "hydrogen_bonds_accepted": 1, "angle_from_the_leaving_atom": 84}, {"atoms": "Si2–N3", "group": "NH(Si)", "length_ang": 1.805, "bond_order": 0.63, "charge": -1.05, "hydrogen_bonds_accepted": 1, "angle_from_the_leaving_atom": 90}, {"atoms": "Si2–N5", "group": "NH(Si)", "length_ang": 1.713, "bond_order": 0.81, "charge": -1.17, "hydrogen_bonds_accepted": 0, "angle_from_the_leaving_atom": 92}, {"atoms": "Si2–O14", "group": "O(S)", "length_ang": 1.816, "bond_order": 0.48, "charge": -0.93, "hydrogen_bonds_accepted": 0, "angle_from_the_leaving_atom": 177}], "other_changing_bonds": [{"atoms": "N3–H37", "length_ang": 1.305, "bond_order": 0.42}, {"atoms": "O16–H37", "length_ang": 1.22, "bond_order": 0.42}]}], "net_reaction": {"about": "That bond's reaction with the neutral reagent, between separate molecules in the continuum with no explicit water, each at 1 mol/L but for water, which is pure. Against eight measured equilibria, ωB97M-V's net reactions are 28 kJ/mol (109%) too favourable for the four in which HF replaces a borate's OH, and 6 (47%) off on average for the rest.", "smiles": "O + O[Si](N[SiH3])(N[SiH3])N[SiH3] >> N[SiH3] + O[Si](O)(N[SiH3])N[SiH3]", "free_energy_at_25_C_kJ_per_mol": {"ωB97M-V": -36.5, "PBE0-D3(BJ)": -31.5, "r²SCAN-D4": -39.7, "LC-ωPBE-D3(BJ)": -28.9, "CCSD(T)": -36.4, "ωB97M-V in C-PCM": -41.7}, "energy_without_thermal_terms_by_ωB97M-V_kJ_per_mol": -18.3}, "other_saddles_or_held_points": {"about": "These are the structures' own B3LYP-D4 energies, with no thermal terms, above the reactants' complex. None is on the paths above.", "list": [{"between": ["intermediate 4", "intermediate 3"], "is_a_saddle": true, "energy_kJ_per_mol": 25.1, "changing_bonds_ang": ["N–H 1.34", "O–H 1.18"]}, {"between": ["the reactants' complex", "an adduct"], "is_a_saddle": true, "energy_kJ_per_mol": 29.4, "changing_bonds_ang": ["Si–O 2.42"]}]}, "starts_in_the_search": 9261, "series": ["Si(OH)–NHSiH₃, with NHSiH₃ or OSiH₃ on the centre, in which what changes is the number of OSiH₃ groups on the centre", "Si(OH)–NHSiH₃, with OH or NHSiH₃ on the centre, in which what changes is the number of NHSiH₃ groups on the centre", "Si(NHSiH₃)₂(OH)–NHSiH₃ with each etchant"], "structures_ang": {"the separate cluster": ["O -1.642 1.956 1.097", "Si -0.668 0.777 0.466", "N 0.678 0.468 1.483", "Si 1.317 -1.089 1.892", "N -0.124 1.355 -1.051", "Si 1.510 1.366 -1.620", "N -1.495 -0.709 0.227", "Si -1.572 -1.609 -1.249", "H -2.091 1.777 1.937", "H 1.152 1.270 1.901", "H 2.598 -0.873 2.610", "H 1.571 -1.911 0.683", "H 0.411 -1.870 2.775", "H -0.816 1.770 -1.677", "H 2.138 0.027 -1.495", "H 1.485 1.760 -3.050", "H 2.373 2.328 -0.883", "H -2.014 -1.101 1.014", "H -2.256 -2.893 -0.956", "H -2.333 -0.905 -2.315", "H -0.219 -1.894 -1.790"], "the reactants' complex": ["O 1.269 -0.424 -0.321", "Si 0.101 -0.005 -1.382", "N 0.148 1.575 -1.989", "Si 0.555 2.131 -3.587", "N 0.061 -1.199 -2.573", "Si 0.979 -2.679 -2.657", "N -1.454 -0.056 -0.413", "Si -2.955 0.574 -1.232", "O 0.773 -2.295 1.682", "O 0.235 3.303 0.641", "S 0.669 2.415 1.708", "O -0.562 1.429 1.896", "O 1.814 1.570 1.329", "O 0.894 3.072 2.992", "O -1.709 -2.667 0.550", "O 1.736 1.099 4.894", "O -0.085 -0.441 3.511", "H 1.579 0.293 0.300", "H 0.071 2.318 -1.284", "H -0.134 1.288 -4.593", "H 2.014 2.076 -3.862", "H 0.101 3.537 -3.700", "H -0.827 -2.705 0.988", "H 2.435 -2.405 -2.701", "H 0.563 -3.372 -3.897", "H 0.712 -3.552 -1.487", "H -1.605 -1.049 -0.079", "H -2.944 2.038 -1.069", "H -2.865 0.162 -2.646", "H -4.100 -0.057 -0.546", "H 1.449 -2.977 1.810", "H 0.326 -1.155 2.966", "H -0.618 -1.076 -3.327", "H -1.659 -3.312 -0.173", "H 1.089 -1.730 0.941", "H -1.292 0.487 0.463", "H 1.472 1.321 5.800", "H 1.507 1.890 4.362", "H -0.364 0.654 2.583", "H 0.620 -0.075 4.098"], "saddle 1": ["O -0.209 0.642 0.997", "Si 0.058 -0.533 -0.115", "N -1.041 -1.827 0.009", "Si -1.204 -3.231 -0.996", "N 0.696 -0.166 -1.643", "Si -0.029 0.177 -3.189", "N 1.586 -1.249 0.699", "Si 1.312 -2.237 2.211", "O -1.254 2.916 0.143", "O 2.357 3.186 1.795", "S 2.766 1.883 2.323", "O 1.457 1.207 2.945", "O 3.673 1.965 3.451", "O 3.215 0.978 1.258", "O -1.974 0.622 -1.248", "O 1.233 3.532 -0.706", "O -4.281 -0.732 -0.500", "H -0.678 1.488 0.737", "H -1.831 -1.650 0.633", "H -2.260 -3.079 -2.029", "H 0.099 -3.452 -1.666", "H -1.549 -4.407 -0.160", "H 1.717 -0.176 -1.687", "H -0.483 1.576 -3.362", "H -1.125 -0.761 -3.519", "H 1.071 -0.046 -4.168", "H 2.070 -1.848 0.014", "H 1.025 -3.610 1.760", "H 2.570 -2.163 2.980", "H 0.185 -1.634 2.940", "H -1.590 3.558 0.787", "H -0.390 3.273 -0.195", "H 0.767 1.048 2.229", "H 2.267 -0.477 0.891", "H -2.791 0.157 -0.957", "H -2.029 1.529 -0.893", "H 1.463 2.769 -1.260", "H 1.705 3.378 0.144", "H -4.213 -1.081 0.403", "H -4.361 -1.523 -1.057"], "intermediate 1": ["O -0.102 0.643 1.427", "Si -0.245 -0.346 0.077", "N -1.254 -1.748 0.181", "Si -1.155 -3.226 -0.715", "N 0.595 0.057 -1.387", "Si -0.136 0.339 -2.947", "N 1.326 -1.315 0.768", "Si 1.087 -2.285 2.276", "O -1.394 3.261 -0.398", "O 2.629 2.975 1.677", "S 3.081 1.698 2.236", "O 1.859 1.118 3.088", "O 4.146 1.831 3.211", "O 3.345 0.706 1.189", "O -1.703 0.700 -0.478", "O 1.270 2.941 -0.754", "O -3.923 -0.242 -1.451", "H -0.802 1.298 1.567", "H -2.204 -1.545 0.500", "H -1.959 -3.196 -1.966", "H 0.267 -3.439 -1.077", "H -1.639 -4.365 0.104", "H 1.554 -0.283 -1.466", "H -0.619 1.733 -3.099", "H -1.277 -0.575 -3.200", "H 0.919 0.087 -3.959", "H 1.667 -1.949 0.035", "H 2.395 -2.336 2.965", "H 0.073 -1.637 3.123", "H 0.671 -3.637 1.856", "H -1.763 3.750 -1.149", "H -0.407 3.274 -0.530", "H 1.065 0.967 2.485", "H 2.101 -0.635 0.894", "H -2.574 0.333 -0.832", "H -1.673 1.717 -0.492", "H 1.756 2.968 0.100", "H 1.185 1.987 -0.958", "H -4.464 -0.705 -0.792", "H -3.700 -0.921 -2.109"], "saddle 2": ["O -1.553 0.321 0.448", "Si -0.328 0.309 -0.663", "N -0.025 1.510 -1.851", "Si 1.197 2.746 -1.945", "N 0.742 -1.119 -0.555", "Si 2.459 -1.077 -1.026", "N -1.607 -0.626 -1.867", "Si -2.707 -1.835 -1.073", "O -0.138 3.301 1.662", "O 0.573 -2.152 1.744", "S 0.641 -1.132 2.901", "O -0.683 -0.467 2.971", "O 0.964 -1.861 4.114", "O 1.679 -0.141 2.531", "O -0.178 -3.303 -2.242", "O 0.827 1.247 0.493", "O -1.102 2.096 3.868", "H -1.310 0.224 1.395", "H -0.561 1.440 -2.715", "H 1.088 3.323 -3.308", "H 2.567 2.208 -1.765", "H 0.999 3.834 -0.957", "H 0.349 -1.911 -1.098", "H 2.960 -2.461 -0.874", "H 3.198 -0.160 -0.141", "H 2.590 -0.647 -2.436", "H -1.119 -1.056 -2.662", "H -3.849 -1.084 -0.524", "H -1.958 -2.563 -0.037", "H -3.177 -2.752 -2.133", "H -0.878 3.706 1.183", "H -0.529 2.928 2.499", "H 0.653 -1.652 0.685", "H -0.139 -4.169 -1.808", "H 0.400 -3.389 -3.016", "H -2.205 0.096 -2.289", "H 1.240 0.746 1.267", "H 0.421 2.094 0.919", "H -0.914 1.156 3.638", "H -0.584 2.272 4.668"], "intermediate 2": ["O -1.566 0.228 0.480", "Si -0.361 0.299 -0.638", "N -0.019 1.469 -1.837", "Si 1.201 2.713 -1.918", "N 0.737 -1.183 -0.585", "Si 2.493 -1.080 -1.063", "N -1.625 -0.631 -1.855", "Si -2.701 -1.881 -1.089", "O -0.084 3.265 1.649", "O 0.474 -2.181 1.985", "S 0.565 -1.082 2.984", "O -0.746 -0.353 3.004", "O 0.902 -1.585 4.316", "O 1.620 -0.116 2.514", "O -0.127 -3.226 -2.332", "O 0.796 1.163 0.508", "O -1.041 2.177 3.909", "H -1.315 0.150 1.436", "H -0.547 1.400 -2.706", "H 1.107 3.281 -3.285", "H 2.567 2.176 -1.715", "H 0.980 3.799 -0.935", "H 0.363 -1.947 -1.196", "H 3.000 -2.462 -0.946", "H 3.184 -0.163 -0.145", "H 2.513 -0.606 -2.459", "H -1.145 -1.026 -2.673", "H -3.851 -1.167 -0.506", "H -1.925 -2.629 -0.087", "H -3.161 -2.770 -2.177", "H -0.818 3.687 1.176", "H -0.467 2.935 2.508", "H 0.672 -1.601 0.388", "H -0.080 -4.110 -1.934", "H 0.414 -3.285 -3.135", "H -2.237 0.098 -2.246", "H 1.187 0.647 1.323", "H 0.420 2.032 0.923", "H -0.895 1.226 3.671", "H -0.483 2.336 4.685"], "saddle 3": ["O -1.049 1.180 0.483", "Si -0.530 -0.382 0.467", "N -0.605 -1.562 1.706", "Si 0.591 -1.855 2.935", "N -2.412 -0.799 -0.086", "Si -3.705 -0.040 0.926", "N 0.034 -1.048 -1.189", "Si 0.877 -2.670 -1.201", "O 1.160 0.001 0.853", "O 0.616 3.053 -0.499", "S 1.264 2.690 -1.801", "O 0.613 1.459 -2.335", "O 1.151 3.802 -2.750", "O 2.709 2.378 -1.543", "O 1.780 2.374 1.878", "O 3.106 0.062 -0.572", "O -2.062 0.774 -2.547", "H -0.417 1.889 0.201", "H -1.453 -2.116 1.814", "H 1.850 -2.433 2.407", "H -0.018 -2.843 3.863", "H 0.926 -0.635 3.709", "H -2.573 -1.808 -0.196", "H -3.212 0.096 2.309", "H -4.871 -0.950 0.887", "H -4.041 1.261 0.321", "H -0.756 -1.108 -1.845", "H 1.927 -2.643 -0.175", "H 1.425 -2.829 -2.562", "H -0.178 -3.658 -0.910", "H 1.313 0.843 1.369", "H 2.193 -0.034 0.132", "H -2.502 -0.387 -1.034", "H 0.610 -0.292 -1.620", "H 1.441 2.796 1.052", "H 1.232 2.734 2.591", "H 3.015 1.006 -0.983", "H 3.922 0.043 -0.044", "H -2.221 0.504 -3.463", "H -1.150 1.149 -2.544"], "intermediate 3": ["O 1.501 0.764 -0.349", "Si 0.521 -0.545 -0.518", "N 1.327 -2.064 -0.724", "Si 3.028 -2.367 -0.792", "N 0.433 -0.772 1.495", "Si -0.137 -2.346 2.162", "N 0.536 -0.192 -2.493", "Si 0.205 -1.606 -3.561", "O -2.226 2.128 -0.862", "O -2.641 -0.345 1.612", "S -2.646 0.905 2.391", "O -3.254 2.024 1.464", "O -3.520 0.867 3.546", "O -1.268 1.310 2.716", "O 0.854 2.621 1.536", "O -0.124 3.844 -0.722", "O -1.125 -0.471 -0.624", "H 1.393 1.367 0.425", "H 0.742 -2.899 -0.682", "H 3.668 -1.419 -1.738", "H 3.232 -3.760 -1.256", "H 3.699 -2.201 0.525", "H 1.398 -0.623 1.814", "H -1.099 -2.939 1.214", "H -0.758 -2.104 3.480", "H 1.058 -3.205 2.299", "H 1.461 0.194 -2.716", "H -0.334 -1.081 -4.836", "H 1.485 -2.301 -3.793", "H -0.789 -2.474 -2.904", "H -1.466 2.768 -0.852", "H -2.808 2.064 0.523", "H -0.102 0.000 1.929", "H -0.117 0.577 -2.684", "H 1.436 3.000 2.211", "H 0.071 2.267 2.012", "H 0.277 3.534 0.124", "H -0.408 4.755 -0.551", "H -1.679 -0.521 0.192", "H -1.825 1.247 -1.011"], "saddle 4": ["O 1.616 0.764 -0.152", "Si 0.694 -0.574 -0.181", "N 1.478 -2.007 -0.659", "Si 3.124 -2.495 -0.396", "N 0.595 -0.873 1.690", "Si 0.012 -2.507 2.243", "N 0.691 -0.012 -2.675", "Si -0.412 -0.928 -3.675", "O -2.149 1.820 -0.994", "O -2.461 -0.541 1.624", "S -2.511 0.776 2.331", "O -3.027 1.814 1.377", "O -3.374 0.705 3.510", "O -1.110 1.137 2.717", "O 0.608 2.732 1.389", "O -0.377 3.631 -0.964", "O -0.914 -0.472 -0.475", "H 1.345 1.508 0.449", "H 0.994 -2.532 -1.391", "H 4.038 -2.055 -1.483", "H 3.191 -3.973 -0.302", "H 3.570 -1.877 0.876", "H 1.533 -0.710 2.082", "H -0.936 -3.026 1.245", "H -0.609 -2.323 3.569", "H 1.219 -3.352 2.334", "H 1.683 -0.142 -2.886", "H -0.099 -0.851 -5.127", "H -0.332 -2.352 -3.265", "H -1.776 -0.403 -3.450", "H -1.447 2.586 -1.035", "H -2.540 1.836 -0.026", "H 0.007 -0.123 2.127", "H 0.515 0.994 -2.660", "H 1.152 3.227 2.020", "H -0.076 2.249 1.923", "H 0.017 3.452 -0.072", "H -0.757 4.523 -0.914", "H -1.539 -0.589 0.307", "H -1.638 0.961 -1.029"], "the products' complex": ["O 2.233 -0.371 0.156", "Si 1.276 -1.390 -0.656", "N 2.287 -2.374 -1.594", "Si 4.011 -2.288 -1.830", "N 0.254 -0.355 -1.766", "Si 0.973 0.208 -3.339", "N -0.984 1.156 2.910", "Si -1.187 1.374 4.700", "O -1.811 -1.120 1.407", "O -2.906 2.859 -1.352", "S -2.238 2.040 -0.334", "O -0.767 1.947 -0.634", "O -2.803 0.649 -0.344", "O -2.411 2.618 1.023", "O -2.365 -1.215 -2.293", "O 1.190 1.829 1.188", "O 0.223 -2.276 0.190", "H 1.884 0.471 0.570", "H 1.844 -3.196 -2.010", "H 4.770 -2.690 -0.618", "H 4.415 -0.907 -2.185", "H 4.348 -3.214 -2.936", "H -0.646 -0.855 -1.989", "H 2.312 0.745 -3.034", "H 0.065 1.252 -3.851", "H 1.029 -0.960 -4.236", "H -0.024 1.360 2.559", "H -0.844 2.780 4.985", "H -2.600 1.066 4.990", "H -0.259 0.426 5.345", "H -2.510 -1.713 1.722", "H -2.242 -0.500 0.757", "H -0.096 0.503 -1.255", "H -1.216 0.194 2.573", "H -2.643 -0.544 -1.623", "H -2.634 -2.069 -1.921", "H 0.481 2.022 0.517", "H 1.752 2.618 1.231", "H -1.600 1.781 2.327", "H -0.563 -1.859 0.651"], "saddle 5": ["O -1.356 -0.228 0.151", "Si -0.055 -0.145 -0.905", "N 0.102 1.078 -2.107", "Si 1.224 2.402 -2.180", "N 1.071 -1.503 -0.820", "Si 2.789 -1.378 -1.183", "N -1.290 -1.188 -2.151", "Si -2.321 -2.445 -1.356", "O -0.202 2.691 1.328", "O 0.878 -2.631 1.662", "S 0.877 -1.496 2.771", "O -0.466 -0.888 2.735", "O 1.161 -2.189 4.008", "O 1.902 -0.528 2.364", "O -2.584 2.294 0.145", "O 0.945 0.861 0.226", "O -0.734 1.693 3.718", "H -1.128 -0.291 1.103", "H -0.417 0.960 -2.974", "H 1.096 2.974 -3.545", "H 2.632 1.978 -1.982", "H 0.932 3.477 -1.201", "H 0.719 -2.344 -1.285", "H 3.348 -2.747 -1.085", "H 3.453 -0.490 -0.208", "H 3.031 -0.858 -2.552", "H -0.757 -1.578 -2.938", "H -3.531 -1.791 -0.831", "H -1.522 -3.115 -0.314", "H -2.687 -3.422 -2.408", "H -1.112 2.707 0.917", "H -0.356 2.382 2.272", "H 0.939 -2.217 0.731", "H -2.371 1.334 0.121", "H -3.354 2.371 0.730", "H -1.922 -0.505 -2.587", "H 1.403 0.395 0.968", "H 0.383 1.787 0.766", "H -0.644 0.743 3.481", "H -0.076 1.848 4.413"], "intermediate 4": ["O -1.347 -0.115 0.170", "Si -0.021 -0.150 -0.867", "N 0.173 1.008 -2.129", "Si 1.304 2.321 -2.199", "N 0.947 -1.630 -0.789", "Si 2.676 -1.633 -1.115", "N -1.393 -1.151 -2.112", "Si -2.517 -2.270 -1.262", "O -0.046 2.733 1.379", "O 0.636 -2.678 1.703", "S 0.727 -1.552 2.815", "O -0.556 -0.823 2.768", "O 0.926 -2.274 4.054", "O 1.839 -0.678 2.432", "O -2.372 2.456 0.281", "O 1.056 0.766 0.176", "O -0.571 1.768 3.688", "H -1.130 -0.189 1.124", "H -0.344 0.881 -2.996", "H 1.165 2.909 -3.558", "H 2.717 1.901 -2.026", "H 1.026 3.395 -1.214", "H 0.531 -2.430 -1.270", "H 3.077 -3.052 -1.267", "H 3.422 -1.025 0.006", "H 3.012 -0.903 -2.362", "H -0.901 -1.614 -2.886", "H -3.664 -1.497 -0.755", "H -1.779 -2.973 -0.196", "H -2.988 -3.261 -2.260", "H -0.968 2.770 0.944", "H -0.210 2.396 2.339", "H 0.743 -2.280 0.764", "H -2.192 1.498 0.131", "H -2.462 2.844 -0.604", "H -1.957 -0.422 -2.566", "H 1.445 0.295 0.943", "H 0.445 1.964 0.881", "H -0.569 0.805 3.475", "H 0.118 1.890 4.360"], "saddle 6": ["O -1.290 -0.084 0.147", "Si 0.096 -0.077 -0.774", "N 0.186 1.009 -2.093", "Si 1.243 2.377 -2.257", "N 0.971 -1.597 -0.756", "Si 2.694 -1.680 -1.110", "N -1.454 -1.258 -2.241", "Si -2.550 -2.320 -1.348", "O -0.016 2.798 1.462", "O 0.669 -2.688 1.732", "S 0.719 -1.547 2.834", "O -0.571 -0.833 2.740", "O 0.892 -2.253 4.084", "O 1.831 -0.666 2.470", "O -2.289 2.501 0.295", "O 1.152 0.819 0.235", "O -0.612 1.752 3.703", "H -1.138 -0.253 1.104", "H -0.358 0.808 -2.927", "H 1.009 2.919 -3.620", "H 2.678 2.021 -2.133", "H 0.955 3.448 -1.273", "H 0.490 -2.354 -1.244", "H 3.019 -3.110 -1.320", "H 3.472 -1.148 0.029", "H 3.049 -0.913 -2.329", "H -0.925 -1.735 -2.978", "H -3.647 -1.510 -0.783", "H -1.789 -3.019 -0.289", "H -3.129 -3.349 -2.252", "H -0.926 2.821 0.991", "H -0.209 2.423 2.408", "H 0.767 -2.290 0.796", "H -2.116 1.543 0.135", "H -2.360 2.902 -0.585", "H -1.981 -0.516 -2.713", "H 1.516 0.347 1.018", "H 0.506 2.069 0.973", "H -0.611 0.794 3.466", "H 0.054 1.850 4.402"], "saddle 7": ["O 1.235 -0.463 -0.453", "Si -0.085 0.292 -1.085", "N -0.083 1.638 -2.132", "Si 0.497 3.273 -1.975", "N -0.597 -1.026 -2.134", "Si 0.516 -2.082 -2.960", "N -1.520 0.268 0.094", "Si -2.890 1.405 -0.298", "O 0.483 -2.679 1.131", "O 0.449 1.971 0.301", "S 0.969 1.837 1.702", "O -0.072 1.067 2.464", "O 2.219 1.029 1.633", "O 1.191 3.148 2.295", "O -1.940 -2.631 -0.171", "O 2.966 -0.789 3.538", "O 0.461 -1.332 3.263", "H 1.781 0.010 0.218", "H -0.317 1.387 -3.092", "H 1.916 3.382 -1.562", "H -0.340 4.150 -1.126", "H 0.411 3.812 -3.363", "H -1.564 -2.292 -1.018", "H 1.673 -1.363 -3.555", "H -0.235 -2.753 -4.050", "H 1.048 -3.113 -2.037", "H -1.890 -0.699 0.151", "H -2.394 2.778 -0.134", "H -3.296 1.099 -1.683", "H -3.962 1.084 0.666", "H 0.859 -2.012 0.514", "H 0.427 -1.927 2.400", "H -1.410 -0.799 -2.711", "H -2.633 -3.264 -0.410", "H -0.423 -2.836 0.776", "H -1.172 0.484 1.053", "H 2.846 -0.037 2.908", "H 3.229 -0.387 4.381", "H 0.199 -0.393 2.965", "H 1.450 -1.237 3.499"], "saddle 8": ["O -1.292 -0.777 -0.364", "Si -0.046 -0.805 0.741", "N 0.588 0.763 1.372", "Si 2.361 1.041 1.329", "N 0.600 -2.252 1.390", "Si 1.838 -3.259 0.704", "N -1.508 -0.745 2.102", "Si -2.916 -1.841 1.761", "O -2.555 1.639 -0.969", "O 2.591 -1.095 -2.491", "S 1.288 -0.617 -2.066", "O 1.084 0.811 -2.364", "O 0.164 -1.416 -2.574", "O 1.267 -0.773 -0.514", "O -1.306 1.754 -3.417", "O -0.542 2.754 0.311", "O 1.183 3.440 -1.588", "H -1.041 -1.046 -1.275", "H 0.278 0.927 2.336", "H 3.097 -0.187 1.683", "H 2.769 1.561 0.014", "H 2.600 2.075 2.365", "H 0.216 -2.610 2.263", "H 3.179 -2.630 0.681", "H 1.511 -3.707 -0.671", "H 1.909 -4.460 1.577", "H -1.132 -0.917 3.044", "H -2.413 -3.074 1.133", "H -3.529 -2.148 3.073", "H -3.863 -1.100 0.910", "H -1.358 2.411 -0.177", "H -1.642 1.127 -4.076", "H -0.457 1.364 -3.105", "H 0.079 3.104 -0.396", "H -2.222 1.708 -1.897", "H -2.284 0.734 -0.702", "H 0.005 1.774 0.788", "H -1.868 0.218 2.145", "H 1.344 2.509 -1.861", "H 2.024 3.746 -1.216"]}, "run_times": ["search by a learned potential (OrbMol-v2) plus a model of solvation (40 atoms): 1,372 s on 32 vCPUs (AMD EPYC).", "convergence of saddles, with the descents to their ends, by B3LYP-D4 in C-PCM water, in PySCF, 10 runs (40 atoms): 788 to 2,039 s each on 16 vCPUs (AMD EPYC, Intel Xeon).", "relaxation of the lowest candidates by B3LYP-D4 in C-PCM water, in PySCF, 10 runs (40 atoms): 88 to 2,042 s each on 16 vCPUs (AMD EPYC, Intel Xeon).", "vibrations by B3LYP-D4 in C-PCM water, in PySCF, 32 runs (40 atoms): 1,043 to 2,506 s each on 32 vCPUs (AMD EPYC, Intel Xeon).", "def2-TZVPD single points in PySCF, in four functionals in SMD water, and in ωB97M-V also in C-PCM and a vacuum, 17 runs (40 atoms): 742 to 3,077 s each on 16 vCPUs (AMD EPYC, Intel Xeon).", "search by a learned potential (OrbMol-v2) plus a model of solvation, 5 runs (17 to 21 atoms): 182 to 861 s each on 16 vCPUs (AMD EPYC, Intel Xeon).", "relaxation of the lowest candidates by B3LYP-D4 in C-PCM water, in PySCF, 7 runs (17 to 21 atoms): 45 to 268 s each on 8 vCPUs (AMD EPYC, Intel Xeon).", "vibrations by B3LYP-D4 in C-PCM water, in PySCF, 4 runs (17 to 21 atoms): 153 to 590 s each on 16 vCPUs (AMD EPYC).", "def2-TZVPD single points in PySCF, in four functionals in SMD water, and in ωB97M-V also in C-PCM and a vacuum, 6 runs (3 to 21 atoms): 18 to 409 s each on 4 vCPUs (AMD EPYC, Intel Xeon).", "search by a learned potential (OrbMol-v2) plus a model of solvation, 2 runs (3 to 7 atoms): 10 to 22 s each on 4 vCPUs (AMD EPYC).", "relaxation of the lowest candidates by B3LYP-D4 in C-PCM water, in PySCF, 2 runs (3 to 7 atoms): 17 to 19 s each on 4 vCPUs (AMD EPYC).", "vibrations by B3LYP-D4 in C-PCM water, in PySCF, 2 runs (3 to 7 atoms): 7 to 32 s each on 4 vCPUs (AMD EPYC)."]}